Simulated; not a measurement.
{"formula": "Sr2PtSn2", "space_group": "C2/m", "property": "surface energy and work function", "of": {"face": "(0 1 0)", "termination": "Sr2PtSn2, with Sr2PtSn2 at 2.37 Å beneath it as cut"}, "method": {"name": "r²SCAN on a slab", "program": "dft", "known_error": "In our r²SCAN tests, work functions were 0.2 eV too low on average and up to 0.7 (37 faces of 16 crystals), and five elements' mean surface energies within 21% of measurement; compounds' are untested."}, "notes": ["The surface stress is rough: in our test on one face of a metal, it went from 0.8 to 1.9 N/m with the mesh and the thickness.", "The cut breaks 16.5 Sr–Sn (3.36 to 3.68 Å), 6.6 Sr–Pt (3.44 to 3.47 Å), 5.0 Sr–Sr (4.10 to 4.28 Å) and 3.3 Pt–Sn (2.71 Å) bonds per nm², for the two new faces together.", "The slab is bare and stoichiometric. A learned potential (PET-OMat) chose its cut and starting positions, from which r²SCAN relaxed it. A reconstruction may have been missed, and no other thickness was tried.", "The values leave out spin–orbit coupling."], "values": {"surface_energy_J_per_m2": 0.84, "work_function_eV": 3.3, "tensile_surface_stress_averaged_over_directions_N_per_m": 0.4, "outer_atoms_move_out_from_slab_middle_A": {"Sr": {"least": -0.08, "greatest": 0.17}, "Pt": -0.28, "Sn": {"least": 0.03, "greatest": 0.21}}}, "structure": {"cell": {"a": 11.743, "b": 4.741, "c": 11.616, "beta": 117.38}, "sites": [["Sr", "4i", 0.0008, 0, 0.1684], ["Sr", "4i", 0.1886, 0, 0.6146], ["Pt", "4i", 0.2804, 0, 0.1581], ["Sn", "4i", 0.3325, 0, 0.9442], ["Sn", "4i", 0.4857, 0, 0.6205]], "relaxed_in": "r²SCAN", "starting_structure": "a calculated one from the Alexandria database", "slab": {"atoms": 50, "thickness_A": 11.9, "surface_cell": {"a": 11.74, "b": 11.62, "gamma": 117.4}}}, "ground_state": {"method": "r²SCAN", "program": "dft", "energy_above_hull_meV_per_atom": 20, "magnetic_order": "none"}, "run_times": {"this_property": ["The learned potential PET-OMat, first guess at the structure, which DFT may not use (10 atoms): 9 s on 4 vCPUs (Intel Xeon).", "The learned potential PET-OMat, screening and relaxations of candidate slabs, 3 runs (at most 112 atoms): from 32 s (1 face) to 3.1 min (14 faces) on 16 vCPUs (Intel Xeon), summing to 4.2 min.", "r²SCAN relaxation in a fixed cell, 3 runs (cell with vacuum): from 56 s (20 atoms, 64 k-points, 5 steps) to 1.7 min (50 atoms, 16 k-points, 10 steps) on 16 vCPUs, summing to 3.8 min.", "r²SCAN single point, 6 runs: from 27 s (20 atoms, 144 k-points, cell with vacuum) to 61 s (30 atoms, 72 k-points, cell with vacuum) on 16 vCPUs (AMD EPYC), summing to 4.5 min.", "Together these used 3.3 vCPU-hours.", "These runs were for 3 cuts of its faces together."]}}